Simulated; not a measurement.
{"formula": "CsRbGa2Br8", "space_group": "R-3", "property": "refractive index and optical absorption", "method": {"name": "r²SCAN+rVV10 by independent particles, moved to HSE06's gap, without excitons, local fields, phonons or spin–orbit coupling", "program": "dft", "known_error": "In our tests on 54 crystals with direct gaps over 1.2 eV, it missed the refractive index measured below the gap by 3% on average, while Abbe numbers were about a quarter too high, and absorption near the edge was often only half the measured."}, "notes": ["The onsets rest on HSE06's gap, which is too narrow in such halides, and leave out excitons, which lower a real edge and so take back part of that error. In our tests on five, that gap lay from 1.5 eV under the measured edge of absorption to 0.3 above it.", "The remaining notes are on the crystal's structure and ground state.", "The gap of a halide in r²SCAN+rVV10 is typically 25 to 35% too narrow, by our tests."], "caution": "Some of these results are doubtful; see the notes after them.", "structure": {"cell": {"a": 7.118, "c": 29.644}, "sites": [["Cs", "3a", 0, 0, 0], ["Rb", "3b", 0, 0, 0.5], ["Ga", "6c", 0, 0, 0.2582], ["Br", "6c", 0, 0, 0.3369], ["Br", "18f", -0.0047, 0.3994, 0.4355]], "relaxed_in": "r²SCAN+rVV10", "starting_structure": "a calculated one from the Alexandria database"}, "values": {"refractive_index_at_long_wavelengths": 1.75, "electronic_permittivity": 3.05, "refractive_index_at_589_nm": 1.78, "refractive_index_at_589_nm_by_polarisation": {"across c": 1.78, "along c": 1.77}, "birefringence_at_long_wavelengths": 0.006, "birefringence_at_589_nm": 0.008, "abbe_number": 32, "onset_of_direct_absorption_at_1_per_μm_eV": 4.97, "onset_above_band_gap_eV": 0.04, "onset_of_direct_absorption_at_10_per_μm_eV": 5.41, "direct_absorption_at_589_nm_per_μm": 0, "efficiency_of_an_ideal_solar_cell_0.5_μm_thick_by_direct_absorption_percent": 0.0}, "ground_state": {"method": "r²SCAN+rVV10", "program": "dft", "energy_above_hull_meV_per_atom": 11, "magnetic_order": "none"}, "notes_on_the_results": {"notes": ["Every transition is moved up by 0.75 eV, which makes the least direct gap 4.93 eV, as in HSE06. That is also its band gap.", "The transition across r²SCAN+rVV10's least direct gap, at Γ, is allowed: its Kane energy 2|p|²/m is 1.95 eV, as a mean over polarisations (2.9 across c and 0.00 along c). That is summed over the 2 transitions within about 0.03 eV of the lowest.", "Some polarisation reaches 1 per μm at 4.95 eV, and at 5.10 eV all of them do, a spread of 0.15 eV. By axis, it is first reached at 4.95 eV across c and 5.10 eV along c.", "Up to 12 eV, the mean ε₂, smoothed by 0.1 eV, has peaks of 2.2 at 5.7 eV, 6.4 at 7.8 eV and 4.2 at 9.8 eV.", "Spin–orbit coupling, which is left out, narrows the least direct gap by 0.16 eV, and may move the onsets by as much."]}, "run_times": {"this_property": ["HSE06 single point with band energies (12 atoms, 16 k-points, bands at 2 k-points): 11 s on 16 vCPUs (AMD EPYC).", "r²SCAN+rVV10 single point with independent-particle optics (12 atoms, 49 k-points, 124 bands, k·p interpolation between the k-points): 89 s on 4 vCPUs (Intel Xeon).", "r²SCAN+rVV10 single point with independent-particle optics (12 atoms, 49 k-points, 1 k-point for the optics, 35 empty bands): 50 s on 4 vCPUs (Intel Xeon).", "Together these used 12 vCPU-minutes."]}}